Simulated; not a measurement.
{"formula": "Ag5AsSe4", "space_group": "P1", "property": "Bader charges", "method": {"name": "r²SCAN+rVV10, with Bader's analysis of the density", "program": "our DFT code", "known_error": "In our tests on over 100 crystals, our DFT code's and VASP's mean charges of an element differed by 0.01 e in the median, and by about 0.3 e at most, in perchlorates, where our DFT code's match a calculation with all the electrons."}, "notes": ["Sites are numbered by element in the order of the structure's list, and are given only where an element's atoms differ by 0.05 e or more.", "A Bader charge is not an oxidation state: in a salt it's usually smaller, and in an alloy it also counts how the atoms share the space.", "Our own script averages the atoms' charges, and gives any maximum of the density on a bond between two like atoms of a non-metal or metalloid to those atoms.", "The remaining notes are on the crystal's structure and ground state.", "r²SCAN+rVV10 puts Cu's and Ag's filled d levels too high, so such a compound's gap is typically 0.6 to 1.1 eV too narrow, and can close."], "caution": "The crystal's structure or ground state is in some doubt; see the notes after the results.", "structure": {"cell": {"a": 4.361, "b": 6.647, "c": 7.8, "alpha": 94.12, "beta": 91.54, "gamma": 80.26}, "sites": [["Ag", "1a", 0, 0, 0], ["Ag", "1a", -0.3231, 0.2963, 0.6479], ["Ag", "1a", 0.2505, 0.983, 0.6653], ["Ag", "1a", 1.1072, 0.5625, 0.8159], ["Ag", "1a", 0.4352, -0.0041, 0.2994], ["As", "1a", 0.1121, 0.5599, 0.3138], ["Se", "1a", -0.0777, 0.2426, 0.3501], ["Se", "1a", 0.4154, 0.2237, 0.9179], ["Se", "1a", 0.8449, 0.7511, 0.5593], ["Se", "1a", 0.7465, 0.7, 0.0988]], "relaxed_in": "r²SCAN+rVV10", "starting_structure": "a calculated one from the Alexandria database"}, "values": {"mean_charges_e": {"Ag": 0.29, "As": 0.54, "Se": -0.49}, "charges_of_unlike_sites_e": {"Ag1": 0.3, "Ag2": 0.27, "Ag3": 0.26, "Ag4": 0.28, "Ag5": 0.32, "Se1": -0.48, "Se2": -0.53, "Se3": -0.49, "Se4": -0.46}, "mean_basin_volumes_Å3": {"Ag": 20.0, "As": 21.4, "Se": 25.3}}, "ground_state": {"method": "r²SCAN+rVV10", "program": "our DFT code", "energy_above_hull_meV_per_atom": 28, "magnetic_order": "none"}, "notes_on_the_results": {"notes": ["The remaining notes are on the crystal's structure and ground state.", "The crystal's relaxation moved far from the starting structure."]}, "run_times": {"this_property": ["Our DFT code, r²SCAN+rVV10 single point with Bader charges (10 atoms, 180 k-points): 21 s on 16 vCPUs (AMD EPYC)."]}}